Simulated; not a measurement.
{"formula": "YbPdBi", "space_group": "F-43m", "property": "altermagnetism and spin splitting", "method": {"name": "r²SCAN+rVV10", "program": "dft", "known_error": "Its classing of a given order agreed with a second analysis for all 137 antiferromagnets in our tests, so it is as sure as the calculated order and structure."}, "notes": ["The values leave out spin–orbit coupling.", "The remaining notes are on the crystal's structure and ground state.", "r²SCAN binds trivalent Yb too weakly, by about 0.6 eV for each Yb atom beyond its usual error, and divalent YbCl₂ by 0.4, in our tests against measurement. It also puts Yb's filled 4f levels too high, which narrows the gap of a compound of divalent Yb or closes it.", "r²SCAN+rVV10 can give a metal moments that are too large, or that the real one lacks, and can choose the wrong order."], "caution": "The crystal's structure or ground state is in some doubt; see the notes after the results.", "values": {"is_altermagnet": false, "largest_spin_moment_within_a_sphere_μB": 0.44}, "structure": {"cell": {"a": 6.662}, "sites": [["Yb", "4a", 0, 0, 0], ["Pd", "4c", 0.25, 0.25, 0.25], ["Bi", "4b", 0.5, 0.5, 0.5]], "relaxed_in": "r²SCAN+rVV10", "starting_structure": "a calculated one from the Materials Project"}, "ground_state": {"method": "r²SCAN+rVV10", "program": "dft", "energy_above_hull_meV_per_atom": 0, "magnetic_order": "antiferromagnetic", "kind_of_order_is_decided_in_this_method": false}, "notes_on_the_results": {"notes": ["In the calculated order, spins are opposed in 2/3 of the Yb–Yb pairs at 4.71 Å and in 1/3 at 6.66 Å. The real crystal's pattern can be another.", "It isn't an altermagnet, since a translation takes one spin's atoms to the other's, which makes the two spins' bands the same at every k-point. None of the orders that were searched is one.", "The remaining notes are on the crystal's structure and ground state.", "Learned potentials relaxed some other structures of this formula and put them higher, and DFT didn't calculate them, so one may still be lower.", "The magnetic order is undecided, since the lowest states are too close to rank with confidence.", "Spin–orbit coupling takes the ground state's density of states at the Fermi level from 2.07 to 4.07 per eV per atom. So large a change may come from a sharp peak, and is then unreliable.", "Spin–orbit coupling takes the ground state's largest spin moment from 0.38 to 0.26 μB."]}}